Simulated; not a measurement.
{"film": "hydrogenated amorphous silicon carbide (SiC:H) with 42% H", "guest": "Pd", "method": "Plane-wave PAW DFT in our DFT code, at Γ, in fixed periodic cells with one added atom of the guest. Many starts were proposed by a learned potential, and r²SCAN found every structure here, with a cutoff of 330 eV, coarse grids and a held total spin. Energies are single points at those structures, with a free spin and the program's search for lower electronic states, in r²SCAN, r²SCAN+rVV10 and PBEsol at 570 eV, and in HSE06 and DD-PBE0 at 510 eV. (The cutoffs are smooth, and the program's warnings quote their upper ends, 10% higher.) Another method may prefer another site, spin or path than r²SCAN's. DD-PBE0 is PBE0 with 1/ε∞ of exact exchange, here 0.24. A full shell with a wide gap was tested for a magnetic state only in r²SCAN. There is no spin–orbit coupling, and no thermal or zero-point term. A cell's highest filled and lowest empty Kohn–Sham levels are given where they lie at the guest, shifted for its images, which can put them outside the gap.", "cells": "The film is modelled by 5 periodic cells, with no surface, which were chosen from 12 for a low energy and a wide gap. Each was built from chosen groups, with no dangling bond, by Wooten, Winer and Weaire's bond switching on our own rough springs, at a chosen 1.95 g/cm³, so its chemistry is assumed, and a deposited film has more defects. The learned potential PET-MAD-S 1.6 then relaxed each, with or without a brief anneal, and kept whichever of 70 or more local disturbances lowered it, and r²SCAN+rVV10 relaxed it to zero stress. This record uses 3 of them.", "check_against_measurements": "We found no measured energy of solution or charge level to check these against. Ten ions' bonds in silica, two silicate glasses and As₂Se₃ were a mean of 3.7% from those in X-ray absorption, and mostly too long, which missed our mark of 3%. The measured ions have compensating charges nearby, which these lack, and six are in a glass of another composition.", "known_errors": "Cells scatter by a median 0.14 eV, and in 10 trials another seed's first search moved the stablest energy by a mean of 0.15 eV (each about 6% of a typical one), and at worst by 0.65 eV. In cells four times as large, 9 energies at charge +1 moved by a mean of 0.02 eV (about 1%), 16 at +2 by 0.10 eV (2%), and 10 at higher charges by 0.25 eV (5%), and at worst by 0.53 eV. About a tenth of charged sites have a potential that is centred away from the guest, and can be further off. VASP's r²SCAN, at the same structures, differed from 21 energies of solution by a mean of 0.04 eV (1.5%). A search twice as hard found a site over 0.1 eV lower for 16 of 81 charges, and ended that much higher for 3. Real films have rarer and deeper sites, and other defects, than a few small cells do, and their density may differ.", "film_alone": {"atoms_in_a_cell": {"Si": 40, "C": 44, "H": 60}, "density_g_per_cm3": 1.98, "r²SCAN_permittivity_at_Γ_as_a_median_of_three_cells": {"static": 5.76, "optical": 4.25}, "gap_at_Γ_eV": {"r²SCAN": 3.09, "r²SCAN+rVV10": 3.06, "PBEsol": 2.67, "HSE06": 3.7, "DD-PBE0": 4.37}}, "definitions": "An energy of solution is that of moving one atom from its own crystal (fcc Pd, relaxed in each semilocal method on a dense mesh), or from the vacuum, to the lowest site found in a cell. Any electrons go to or from the middle of that method's gap. A real contact sets another Fermi level, and each eV higher adds the charge × 1 eV, so a negative energy needn't mean that the metal dissolves. A charge is the whole cell's, and needn't be the guest's oxidation state. Its images are corrected by Kumagai and Oba's scheme. Charges from −1 to +2 were tried. A learned potential relaxed over 100 starts in a cell, in its voids and its bonds, and at each charge r²SCAN relaxed the lowest few and some others. In cell 2 r²SCAN also started from low sites found there for V. In cell 3 r²SCAN also started from low sites found there for Pt. The guest replaces no atom, so a slow reaction with the film could end lower. A charge has values only if r²SCAN leaves no loose electron, hole or spin in the film in at least half of the cells, though the film's own bonds may take up or give a pair of electrons. A level under 0 or over the gap lies in a band. Two of the film's atoms count as bonded up to 0.33 Å over their covalent radii's sum, unless both are Si, Ge, B or P and they share two or more N, O or C neighbours. A bond is listed as broken or made only if their distance also changes by over 0.5 Å, and a metal's contacts with metals, Si or Ge aren't listed.", "stablest_charge_at_mid-gap": {"r²SCAN": "0", "r²SCAN+rVV10": "0", "PBEsol": "0", "HSE06": "0", "DD-PBE0": "0"}, "its_mean_energy_of_solution_eV": {"from_its_crystal": {"r²SCAN": 0.93, "r²SCAN+rVV10": 0.92, "PBEsol": 0.83}, "from_the_free_atom": {"r²SCAN": -3.16, "r²SCAN+rVV10": -3.53, "PBEsol": -3.61, "HSE06": -2.15, "DD-PBE0": -2.15}}, "references'_moments_μB": {"an_atom_of_its_crystal": {"r²SCAN": 0.4, "r²SCAN+rVV10": 0.4, "PBEsol": 0.2}}, "mean_charge_levels_over_the_valence_edge_eV": {"r²SCAN": {"+2/+1": 0.05, "+1/0": 0.23, "0/−1": 2.06}, "r²SCAN+rVV10": {"+2/+1": 0.05, "+1/0": 0.24, "0/−1": 2.05}, "PBEsol": {"+2/0": 0.07, "0/−1": 1.89}, "HSE06": {"+2/+1": 0.5, "+1/0": 0.52, "0/−1": 2.46}, "DD-PBE0": {"+2/+1": 0.84, "+1/0": 0.85, "0/−1": 2.79}}, "methods_agree_on": {"the_stablest_charge": true, "the_sign_from_its_crystal": true, "the_sign_from_the_free_atom": true}, "by_charge": {"−1": {"mean_from_its_crystal_eV": {"r²SCAN": 1.45, "r²SCAN+rVV10": 1.43, "PBEsol": 1.39}, "mean_from_the_free_atom_eV": {"r²SCAN": -2.64, "r²SCAN+rVV10": -3.01, "PBEsol": -3.06, "HSE06": -1.54, "DD-PBE0": -1.55}, "r²SCAN_lowest_sites": {"cell 1": {"from_its_crystal_eV": 1.79, "charge_correction_in_that_eV": 0.31, "film's_bonds_changed": {"broken": {"Si–C": 2, "Si–H": 1, "C–H": 1}, "made": {"Si–C": 1, "C–H": 1}}, "neighbours_Å": "H 1.64, C 2.10, Si 2.31", "cell's_moment_μB": 1.0, "guest's_Hirshfeld_moment_μB": 0.18, "atoms_within_3.6_Å_of_the_guest_xyz": "H -0.56 0.15 1.54; C 0.46 -0.57 -1.98; Si -0.66 -1.68 1.42; Si -1.56 1.51 -0.78; H 1.78 1.39 -1.48; H -0.39 -0.51 -2.65; Si 0.77 -2.27 -1.44; H 1.32 -0.13 -2.48; H 2.08 -1.36 1.38; H 0.50 2.00 2.03; H 1.72 2.40 -0.07; C -0.46 -2.99 -0.09; H -2.94 -0.45 -0.58; H 2.75 0.08 1.65; C 2.36 2.09 -0.89; Si -1.68 2.72 1.11; C -3.23 0.55 -0.89; C -0.22 2.78 2.28"}, "cell 2": {"from_its_crystal_eV": 1.05, "charge_correction_in_that_eV": 0.3, "film's_bonds_changed": {"broken": {"Si–Si": 1, "Si–C": 1}}, "neighbours_Å": "C 2.07, Si 2.30, Si 2.31, Si 2.33", "cell's_moment_μB": 1.0, "guest's_Hirshfeld_moment_μB": 0.24, "highest_filled_level": {"over_the_film's_valence_edge_eV": 2.11, "share_on_the_guest": 0.21}, "atoms_within_3.6_Å_of_the_guest_xyz": "C -0.97 1.06 -1.49; Si -0.08 1.84 1.38; Si 0.84 -1.54 1.50; Si -1.79 -1.23 0.83; H 0.48 -2.28 -0.75; H -0.23 1.75 -1.88; H 2.27 0.87 -1.22; Si -2.28 1.82 -0.46; C -0.78 -2.50 1.74; H 1.85 -2.50 0.94; Si -1.75 0.08 -2.74; H 2.12 2.45 -0.60; H 3.07 0.56 1.13; C -1.30 3.11 0.54; C 0.07 -3.26 -1.03; H 3.29 -0.37 -1.15; C 1.69 -0.83 2.98; C 2.78 1.83 -1.23; H 0.47 3.22 -1.47"}, "cell 3": {"from_its_crystal_eV": 1.52, "charge_correction_in_that_eV": 0.24, "film's_bonds_changed": {"broken": {"Si–C": 1}, "made": {"Si–C": 1}}, "neighbours_Å": "H 1.67, H 1.82, H 2.23, Si 2.29", "cell's_moment_μB": 1.0, "guest's_Hirshfeld_moment_μB": 0.39, "highest_filled_level": {"over_the_film's_valence_edge_eV": 1.42, "share_on_the_guest": 0.28}, "lowest_empty_level": {"over_the_film's_valence_edge_eV": 2.25, "share_on_the_guest": 0.32}, "atoms_within_3.6_Å_of_the_guest_xyz": "H 0.81 -0.35 1.42; H -1.68 -0.52 0.49; H 0.51 -2.00 -0.85; Si 1.61 1.39 -0.85; Si 0.30 1.05 2.13; H -0.69 -1.91 1.86; H -1.22 -2.36 -0.73; H -0.64 1.14 -2.56; C -0.24 -2.82 -0.84; Si -2.36 -0.04 1.80; H -2.66 0.49 -1.40; H 2.32 -1.27 -1.72; C -0.34 2.72 1.78; H 2.89 -0.48 1.45; H 2.17 1.11 -2.22; H 0.92 -2.21 2.38; C -1.23 0.59 3.16; C -0.05 -2.70 2.25; Si 0.44 3.41 -1.00"}}}, "0": {"mean_from_its_crystal_eV": {"r²SCAN": 0.93, "r²SCAN+rVV10": 0.92, "PBEsol": 0.83}, "mean_from_the_free_atom_eV": {"r²SCAN": -3.16, "r²SCAN+rVV10": -3.53, "PBEsol": -3.61, "HSE06": -2.15, "DD-PBE0": -2.15}, "r²SCAN_lowest_sites": {"cell 1": {"from_its_crystal_eV": 1.1, "film's_bonds_changed": {"broken": {"Si–C": 2, "Si–H": 1, "C–H": 1}, "made": {"Si–H": 1, "Si–C": 1, "C–H": 1}}, "neighbours_Å": "H 1.67, C 2.05, Si 2.31", "cell's_moment_μB": 0, "atoms_within_3.6_Å_of_the_guest_xyz": "H -0.45 0.12 1.60; C 0.37 -0.42 -1.97; Si -1.53 1.59 -0.70; Si -0.73 -1.58 1.58; Si 0.78 -2.13 -1.40; H 2.00 -1.22 1.36; H -0.49 -0.49 -2.63; H 1.17 0.09 -2.50; H 1.82 1.50 -1.44; C -0.45 -2.79 0.01; H -2.93 -0.35 -0.46; H 1.71 2.49 0.00; H 0.52 2.07 2.14; H 2.76 0.19 1.74; C 2.37 2.20 -0.82; C -3.21 0.65 -0.80; Si -1.66 2.82 1.22; H -2.58 -1.34 -2.05"}, "cell 2": {"from_its_crystal_eV": 0.69, "film's_bonds_changed": {"broken": {"Si–Si": 1, "Si–C": 1}}, "neighbours_Å": "C 2.07, Si 2.33, Si 2.33, Si 2.35", "cell's_moment_μB": 0, "lowest_empty_level": {"over_the_film's_valence_edge_eV": 1.8, "share_on_the_guest": 0.21}, "atoms_within_3.6_Å_of_the_guest_xyz": "C -1.01 1.07 -1.45; Si -0.21 1.84 1.42; Si 0.84 -1.55 1.53; Si -1.84 -1.15 0.89; H 0.43 -2.20 -0.72; H -0.25 1.75 -1.83; H 2.25 0.87 -1.24; Si -2.34 1.85 -0.45; C -0.84 -2.43 1.74; H 2.05 2.44 -0.58; Si -1.78 0.12 -2.75; H 1.81 -2.56 0.99; H 3.06 0.54 1.14; C 0.03 -3.19 -1.01; C -1.34 3.11 0.54; H 3.28 -0.35 -1.11; C 2.72 1.85 -1.21; C 1.66 -0.84 3.00; C 1.42 2.27 2.36; H 0.43 3.24 -1.47"}, "cell 3": {"from_its_crystal_eV": 1.02, "film's_bonds_changed": {"broken": {"Si–C": 1, "Si–H": 1}, "made": {"Si–C": 1}}, "neighbours_Å": "H 1.60, H 1.74, H 2.22, Si 2.34", "cell's_moment_μB": 0, "lowest_empty_level": {"over_the_film's_valence_edge_eV": 2.01, "share_on_the_guest": 0.22}, "atoms_within_3.6_Å_of_the_guest_xyz": "H 1.57 0.01 -0.32; H -1.73 -0.03 0.13; H 0.49 -1.78 -1.24; Si 0.17 1.42 1.85; H -0.80 -1.60 1.59; Si 1.45 1.64 -1.00; H -1.28 -2.04 -1.08; C -0.31 -2.53 -1.16; Si -2.45 0.28 1.52; H 0.86 -1.89 2.08; H 2.82 -0.22 1.18; C -0.12 -2.38 1.95; H 1.84 1.16 -2.36; H -0.76 1.40 -2.84; C -1.33 0.88 2.88; H 2.33 -1.00 -2.12; H -2.79 0.74 -1.72; C -0.45 3.04 1.46; Si 0.13 -3.54 0.43"}}}, "+1": {"mean_from_its_crystal_eV": {"r²SCAN": 2.25, "r²SCAN+rVV10": 2.2, "PBEsol": 2.11}, "mean_from_the_free_atom_eV": {"r²SCAN": -1.85, "r²SCAN+rVV10": -2.24, "PBEsol": -2.33, "HSE06": -0.82, "DD-PBE0": -0.82}, "r²SCAN_lowest_sites": {"cell 1": {"from_its_crystal_eV": 2.43, "charge_correction_in_that_eV": 0.24, "film's_bonds_changed": {"broken": {"Si–Si": 1, "Si–H": 2}, "made": {"H–H": 1}}, "neighbours_Å": "H 1.94, H 2.17, Si 2.28, Si 2.38, Si 2.45", "cell's_moment_μB": 1.0, "guest's_Hirshfeld_moment_μB": 0.19, "highest_filled_level": {"over_the_film's_valence_edge_eV": -0.03, "share_on_the_guest": 0.16}, "lowest_empty_level": {"over_the_film's_valence_edge_eV": 0.67, "share_on_the_guest": 0.18}, "atoms_within_3.6_Å_of_the_guest_xyz": "H 0.57 -0.02 1.85; H -0.18 -0.21 1.94; H -0.43 -2.10 0.34; Si 0.72 -0.94 -1.95; Si 0.27 2.36 -0.08; Si -1.24 1.25 -1.70; H 2.46 -0.31 0.62; H -2.26 1.18 0.57; C -2.51 0.81 -0.43; C -0.74 -3.15 0.49; H -1.44 2.44 1.79; C 3.22 0.46 0.81; Si -3.23 -0.94 -0.29; C -0.51 2.99 1.62; C -0.57 2.99 -1.69; C 1.94 2.78 -0.84; H 2.94 1.03 1.70; H 1.88 -2.75 -1.26; H 0.16 2.65 2.42"}, "cell 2": {"from_its_crystal_eV": 2.09, "charge_correction_in_that_eV": 0.24, "film's_bonds_changed": {"broken": {"Si–Si": 1, "Si–C": 1}}, "neighbours_Å": "C 2.08, Si 2.36, Si 2.36, Si 2.39", "cell's_moment_μB": 1.0, "guest's_Hirshfeld_moment_μB": 0.12, "lowest_empty_level": {"over_the_film's_valence_edge_eV": 0.03, "share_on_the_guest": 0.12}, "atoms_within_3.6_Å_of_the_guest_xyz": "C -1.06 1.00 -1.48; Si -0.24 1.88 1.40; Si -1.89 -1.15 0.82; H 0.38 -2.20 -0.81; Si 0.81 -1.66 1.51; H -0.21 1.63 -1.76; H 2.23 0.85 -1.29; Si -2.38 1.84 -0.47; C -0.86 -2.44 1.66; H 2.02 2.43 -0.63; H 3.02 0.54 1.06; H 1.80 -2.57 0.87; Si -1.82 0.05 -2.80; C 0.01 -3.21 -1.08; C -1.36 3.10 0.49; C 1.61 -0.83 2.91; H 3.26 -0.36 -1.19; C 2.69 1.83 -1.27; C 1.39 2.29 2.31; Si 2.47 0.74 2.43; H 0.37 3.18 -1.55"}, "cell 3": {"from_its_crystal_eV": 2.21, "charge_correction_in_that_eV": 0.24, "film's_bonds_changed": {"broken": {"Si–C": 1, "Si–H": 1}}, "neighbours_Å": "H 1.60, H 1.73, H 2.23, Si 2.33", "cell's_moment_μB": 1.0, "guest's_Hirshfeld_moment_μB": 0.04, "lowest_empty_level": {"over_the_film's_valence_edge_eV": 0.28, "share_on_the_guest": 0.07}, "atoms_within_3.6_Å_of_the_guest_xyz": "H 1.57 0.03 -0.28; H -1.72 -0.05 0.15; H 0.51 -1.77 -1.24; Si 0.17 1.39 1.87; H -0.80 -1.62 1.60; Si 1.48 1.63 -1.01; H -1.27 -2.04 -1.08; C -0.29 -2.52 -1.15; Si -2.46 0.26 1.52; H 0.86 -1.89 2.08; H 2.83 -0.23 1.17; C -0.11 -2.39 1.95; H 1.84 1.11 -2.36; H -0.75 1.39 -2.84; C -1.35 0.90 2.88; H 2.34 -1.01 -2.13; C -0.39 3.03 1.34; H -2.79 0.73 -1.72; Si 0.14 -3.54 0.43"}}}, "+2": {"mean_from_its_crystal_eV": {"r²SCAN": 3.74, "r²SCAN+rVV10": 3.68, "PBEsol": 3.37}, "mean_from_the_free_atom_eV": {"r²SCAN": -0.35, "r²SCAN+rVV10": -0.76, "PBEsol": -1.08, "HSE06": 0.53, "DD-PBE0": 0.52}, "r²SCAN_lowest_sites": {"cell 1": {"from_its_crystal_eV": 3.91, "charge_correction_in_that_eV": 0.97, "film's_bonds_changed": {"broken": {"Si–C": 3}, "made": {"Si–C": 1, "C–C": 1}}, "neighbours_Å": "H 1.90, C 2.07, H 2.21, Si 2.29, Si 2.34", "cell's_moment_μB": 0, "lowest_empty_level": {"over_the_film's_valence_edge_eV": 0.87, "share_on_the_guest": 0.22}, "atoms_within_3.6_Å_of_the_guest_xyz": "H -1.23 -0.13 -1.45; C 1.12 -0.94 1.47; H -0.07 0.94 -2.00; Si -0.10 1.80 1.42; Si 2.28 -0.06 -0.50; Si 0.21 -2.47 0.81; Si -1.99 -1.42 -1.30; C -0.52 -2.59 -0.95; C -1.85 1.22 1.85; C 2.60 -0.47 1.34; C -0.32 1.97 -2.25; Si -2.90 1.05 0.27; Si -1.46 2.62 -0.87; H -1.90 0.37 2.52; Si 0.17 -1.18 3.05; C -1.26 -2.27 2.12; C 2.47 -1.51 -1.70; C -0.35 3.32 0.44; C 2.69 1.58 -1.35; Si 0.83 -2.26 -2.41; C -3.32 -0.84 -0.03; H 0.32 -0.09 -3.57; C 1.18 2.03 2.71"}, "cell 2": {"from_its_crystal_eV": 4.22, "charge_correction_in_that_eV": 0.92, "film's_bonds_changed": {"broken": {"Si–Si": 2, "Si–C": 1}}, "neighbours_Å": "C 2.11, Si 2.33, Si 2.33, Si 2.34", "cell's_moment_μB": 0, "atoms_within_3.6_Å_of_the_guest_xyz": "C -0.79 1.04 -1.66; Si -1.78 -1.23 0.85; Si -0.08 1.76 1.52; Si 0.86 -1.55 1.52; H 0.46 -2.24 -0.78; H 0.17 1.46 -1.94; H 2.35 0.76 -1.21; Si -1.93 1.92 -0.63; C -0.77 -2.47 1.73; H 1.86 -2.43 0.84; H 2.11 2.33 -0.55; Si -1.68 0.00 -2.81; C -1.17 3.03 0.58; H 3.15 0.48 1.18; C 0.11 -3.25 -1.02; C 2.79 1.75 -1.18; H 0.57 3.15 -1.45; C 1.70 -0.89 2.99; H 3.34 -0.47 -1.14"}, "cell 3": {"from_its_crystal_eV": 3.1, "charge_correction_in_that_eV": 0.92, "film's_bonds_changed": {"broken": {"Si–C": 3, "Si–Si": 1, "Si–H": 1}, "made": {"Si–C": 1, "Si–H": 1, "C–C": 1}}, "neighbours_Å": "H 1.88, Si 2.32, Si 2.38, Si 2.38, C 2.58, Si 2.83", "cell's_moment_μB": 0, "lowest_empty_level": {"over_the_film's_valence_edge_eV": 0.35, "share_on_the_guest": 0.22}, "atoms_within_3.6_Å_of_the_guest_xyz": "H -1.06 -1.49 0.44; Si 2.19 -0.51 -0.59; Si 0.61 2.13 -0.87; Si 0.86 -0.76 2.09; H -0.32 -0.28 -2.52; C -1.34 2.11 -0.65; Si -2.09 1.59 1.07; Si -1.96 -1.32 1.72; H -2.43 -0.97 -1.44; H 1.48 -2.04 1.74; H 2.31 -0.41 -2.07; H 2.51 -1.91 -0.23; C -0.87 2.07 2.37; C -0.74 -0.86 3.08; C -0.84 0.43 -3.19; Si -2.20 1.31 -2.22; C -3.18 0.00 1.34; C 1.63 3.04 0.35; H 0.81 -3.31 -0.96; C -3.14 -0.17 -1.66; C 3.53 0.53 0.22"}}}}, "doubts": ["Some of these results are doubtful; see the notes after them."], "notes_on_the_results": {"doubts": ["At charge −1 in cell 1, the film ends 0.09 eV lower in r²SCAN once the guest is taken out again, and that gain isn't counted.", "At charge 0 in cell 1, the film ends 0.09 eV lower in r²SCAN once the guest is taken out again, and that gain isn't counted.", "At charge +2 in cell 2, in r²SCAN, r²SCAN+rVV10, PBEsol and HSE06, a hole lies in the film, or in a new bond between its anions."]}, "run_times": ["the guest's starting places, by geometry alone, 3 runs: 14 to 16 s each on 4 vCPUs (AMD EPYC 9755).", "relaxations with a learned potential, and not DFT, 24 runs (145 atoms): 6 to 25 s each on one shared H100.", "relaxations at each charge, in r²SCAN at the searches' cutoff, in our DFT code, 3 runs (145 atoms): 100 to 151 s each on one H100.", "single points in r²SCAN, then r²SCAN+rVV10, then PBEsol, with the search for lower states, in our DFT code, 15 runs (144 to 145 atoms): 31 to 360 s each on 8 vCPUs (AMD EPYC, AMD EPYC 9755).", "single points in HSE06, then DD-PBE0, with the search for lower states, in our DFT code, 3 runs (144 atoms): 13 to 19 s each on one H200.", "relaxations of the film with the guest taken out, in r²SCAN at the searches' cutoff, in our DFT code, 4 runs (144 atoms): 197 to 444 s each on 4 vCPUs (AMD EPYC 9755).", "single points in r²SCAN, with the search for lower states, in our DFT code, 3 runs (144 atoms): 83 to 274 s each on 8 vCPUs (AMD EPYC 9755).", "single points in HSE06, then DD-PBE0, with the search for lower states, in our DFT code, 12 runs (145 atoms): 21 to 71 s each on one H100.", "relaxations at each charge, in r²SCAN at the searches' cutoff, in our DFT code, 8 runs (145 atoms): 170 to 394 s each on 4 vCPUs (AMD EPYC 9755).", "the free atom in r²SCAN, in our DFT code (1 atoms): 465 s on 8 vCPUs (AMD EPYC).", "the free atom in r²SCAN+rVV10, in our DFT code (1 atoms): 400 s on 8 vCPUs (AMD EPYC).", "the free atom in PBEsol, in our DFT code (1 atoms): 123 s on 8 vCPUs (AMD EPYC).", "the free atom in HSE06, in our DFT code (1 atoms): 120 s on 8 vCPUs (AMD EPYC).", "the free atom in DD-PBE0, in our DFT code (1 atoms): 157 s on 8 vCPUs (Intel Xeon).", "the guest's own crystal, relaxed in r²SCAN, in our DFT code (1 atoms): 10 s on 8 vCPUs (AMD EPYC).", "the guest's own crystal, relaxed in r²SCAN+rVV10, in our DFT code (1 atoms): 13 s on 8 vCPUs (AMD EPYC).", "the guest's own crystal, relaxed in PBEsol, in our DFT code (1 atoms): 11 s on 8 vCPUs (AMD EPYC)."]}